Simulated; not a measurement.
{"formula": "Ti3In", "space_group": "P6_3/mmc", "property": "lattice thermal conductivity", "of": {"temperature_K": 600}, "method": {"name": "the phonons' Boltzmann equation with three-phonon, four-phonon and isotope scattering but none by electrons, and wave-like tunnelling between branches, on forces from r²SCAN", "program": "The DFT code, phono3py 4.13 and FourPhonon 1.3, with our own scripts for the force constants", "known_error": "In our test on six metals, against the lattice's part in published calculations that have the electrons' scattering, three came within 15% and three were about 2 to 4 times too high, and four carbides and nitrides that we checked for their high values were 4 to 9 times too high."}, "notes": ["The conductivity is a mean over directions, for the perfect lattice as it is at 0 K, whether or not that survives to this temperature.", "The force constants were fitted to the forces in 78 randomly displaced supercells, without the long-range forces of Born charges, which need a gap.", "In r²SCAN the crystal has no gap, or one of under 0.1 eV. Heat that electrons carry, which is most of a good metal's, is left out, and so is their scattering of phonons. In our test, InAs, InSb and black phosphorus, whose calculated gaps are under 0.1 eV, came within 13% of their measured conductivities. Cu, TiC and θ-TaN came within 15% of the lattice's part in published calculations that have that scattering, but W was 4 times as high. Al was about 2 to 3.5 times as high as published even without it.", "The strongest bonds set the cubic forces' share, which says little of a loosely held atom.", "The carriers' medians are weighted by the heat that each mode carries, and that of the free path needn't be the product of the other two. These medians follow whichever modes still carry the heat, so more scattering can raise them.", "Branches are counted from the lowest at each wavevector.", "The phonons' mesh has 1,573 wavevectors, and a listed mode's share of the heat is that of all its equivalent wavevectors together. The modes nearest Γ also stand for the longer waves that the mesh misses, so their shares, and those of the lowest frequencies, depend on the mesh.", "Tunnelling between branches is in the conductivity, and is left out of the shares of the heat and of the medians. Tunnelling isn't calculated again for any figure in grains, with one isotope or without four-phonon scattering.", "The grains' walls are taken to scatter every phonon.", "The heat capacity and the diffusivity too are the vibrations' alone.", "The supercells' electrons are smeared by 0.2 eV, which weakens any anomaly that comes from the Fermi surface.", "Wavevectors q are in the reciprocal axes of the conventional cell.", "The remaining notes are on the crystal's structure and ground state.", "A real form can lie above another if it is made at high pressure or temperature. DFT can also misrank two forms, as r²SCAN puts rutile above anatase, and hcp Co above bcc."], "caution": "The crystal's structure or ground state is in some doubt; see the notes after the results.", "values": {"conductivity_W_per_m_K": 4.5, "conductivity_by_axis_W_per_m_K": {"a": 3.8, "b": 3.8, "c": 6.0}, "isotopically_pure_conductivity_W_per_m_K": 4.6, "conductivity_in_100_nm_grains_W_per_m_K": 3.7, "lattice_thermal_diffusivity_mm2_per_s": 2.0, "isochoric_heat_capacity_MJ_per_m3_K": 2.27, "heat_carriers": {"median_free_path_nm": 11, "median_speed_km_per_s": 2.7, "median_lifetime_ps": 4.0, "percent_of_heat_capacity_that_carries_half_the_heat": 2.9}, "frequency_below_which_heat_is_carried_cm-1": {"50%": 85, "90%": 192}, "percent_of_heat_by_frequency_cm-1": {"0 to 25": 4, "25 to 50": 20, "50 to 75": 17, "75 to 100": 19, "100 to 125": 12, "125 to 150": 5, "150 to 175": 7, "175 to 200": 8, "200 to 225": 4, "over 225": 4}, "percent_of_heat_by_branch": {"1": 19, "2": 20, "3": 23, "4": 4, "5": 6, "6": 2, "7 to 24": 25}, "modes_that_carry_the_most_heat": [{"branch": 3, "at": "q = (1/11, 0, 1/13)", "equivalent_wavevectors": 12, "frequency_cm-1": 43, "speed_km_per_s": 5.3, "lifetime_ps": 18, "percent_of_heat": 3.9}, {"branch": 3, "at": "q = (1/11, 0, 0)", "equivalent_wavevectors": 6, "frequency_cm-1": 32, "speed_km_per_s": 5.4, "lifetime_ps": 19, "percent_of_heat": 2.7}, {"branch": 3, "at": "q = (0, 0, 1/13)", "equivalent_wavevectors": 2, "frequency_cm-1": 33, "speed_km_per_s": 6.0, "lifetime_ps": 40, "percent_of_heat": 2.2}, {"branch": 3, "at": "q = (1/11, 0, 2/13)", "equivalent_wavevectors": 12, "frequency_cm-1": 68, "speed_km_per_s": 5.3, "lifetime_ps": 11, "percent_of_heat": 2.0}, {"branch": 2, "at": "q = (1/11, 0, 1/13)", "equivalent_wavevectors": 12, "frequency_cm-1": 27, "speed_km_per_s": 3.3, "lifetime_ps": 19, "percent_of_heat": 1.7}, {"branch": 3, "at": "q = (2/11, 1/11, 1/13)", "equivalent_wavevectors": 24, "frequency_cm-1": 85, "speed_km_per_s": 4.6, "lifetime_ps": 5.6, "percent_of_heat": 1.4}, {"branch": 3, "at": "q = (1/11, 1/11, 1/13)", "equivalent_wavevectors": 12, "frequency_cm-1": 60, "speed_km_per_s": 4.9, "lifetime_ps": 8.1, "percent_of_heat": 1.3}, {"branch": 1, "at": "q = (1/11, 0, 0)", "equivalent_wavevectors": 6, "frequency_cm-1": 15, "speed_km_per_s": 2.5, "lifetime_ps": 42, "percent_of_heat": 1.3}], "heat_capacity_weighted_anharmonic_linewidth_percent_of_frequency": 1.5, "cubic_forces_at_classical_thermal_displacements_percent_of_harmonic": 18, "four_phonon_percent_of_heat_carrying_phonons_scattering": 9, "tunnelling_percent_of_conductivity": 5}, "structure": {"cell": {"a": 5.9, "c": 4.771}, "sites": [["Ti", "6h", 0.8345, 0.669, 0.25], ["In", "2c", "1/3", "2/3", 0.25]], "relaxed_in": "r²SCAN", "starting_structure": "a calculated one from the Materials Project"}, "ground_state": {"method": "r²SCAN", "program": "dft", "energy_above_hull_meV_per_atom": 20, "magnetic_order": "none"}, "notes_on_the_results": {"notes": ["The conductivity would be 10% higher without four-phonon scattering, and 1% higher in the relaxation-time approximation.", "Our own correction for the longest sound waves, which phono3py's mesh samples poorly, gives 6% of the conductivity.", "A separate calculation of its harmonic spectrum, by frozen waves, found no imaginary mode at its own wavevectors.", "The remaining notes are on the crystal's structure and ground state.", "The crystal lies 20 meV per atom above another structure of this formula, one from the Materials Project in space group I4/mmm."]}, "run_times": {"this_property": ["Drawing of randomly displaced supercells: 1 s on 4 vCPUs (Intel Xeon).", "r²SCAN single point, 82 runs: from 18 s (24 atoms, 60 k-points) to 2.7 min (40 atoms, 72 k-points) on 16 vCPUs, summing to 92 min.", "phono3py and FourPhonon, phonon Boltzmann transport with three-phonon scattering and randomly sampled four-phonon processes, after a fit of force constants to given forces (8 atoms, 1,573 three-phonon q-points): 2.6 min on 16 vCPUs (Intel Xeon).", "Together these used 25 vCPU-hours."]}}